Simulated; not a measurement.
{"step": "CH3O* → CH3* + O*", "face": "NiSi(010)", "about": "Part of a network of reactions for the thermal atomic layer deposition of NiSi on itself. The slab was cut from the crystal at rev-vdW-DF2's lattice (a = 5.156, b = 3.364, c = 5.600 Å), and is 6.7 Å thick, with its lowest 40% of atoms held and Ni and Si outermost. In rev-vdW-DF2 its surface energy is 16% above that of the lowest face that was tried, (111), at chemical potentials midway between those of the film's equilibria with its two neighbouring solids. In rev-vdW-DF2's tests of this slab with Cl, CO and an adatom, a finer k-mesh than the energies' moved an energy of adsorption by up to 0.01 eV (0.9%), a wider cell (where the site was the same) by 0.05 eV (3.9%), and more held layers by 0.03 eV (2.3%), where the percentages are of those energies' mean size. Large adsorbates in the wide cell also shift the top atoms sideways, by up to 0.5 Å, which those tests don't cover. ", "method": "Plane-wave PAW DFT in our DFT code. rev-vdW-DF2 made the structures and vibrations, from starts that learned potentials proposed, and r²SCAN+rVV10, optB88-vdW and RPBE are single points on those structures. optB88-vdW is close kin to rev-vdW-DF2, so their agreement shows little, and RPBE has no dispersion, so it binds large fragments too weakly. A star marks what is adsorbed. Each fragment is alone in its cell on a clean face, where a film that grows is crowded and rough. Energies are electronic, with no zero-point energy unless they say so. The slab is Ni40Si40, with its lowest 32 atoms held, in a cell of 1.16 nm² by 22.5 Å, with a dipole correction. Its k-mesh is 2×2 shifted for structures and 3×3 shifted for energies, which are extrapolated from a Gaussian smearing of 0.2 eV. Each energy had a search for lower electronic states. rev-vdW-DF2's also tested for a magnet, and the other methods have spin only where it found one. Wavenumbers are with the slab held still, so by the reduced mass the stretch of a bond to one of its atoms is too low, by up to about half where that atom is much the lighter. Reactants and products are each at their lowest found, and apart, from runs that aren't among those timed here. Atoms count as bonded within 1.22 times the sum of their covalent radii plus 0.1 Å, and hollows of different stacking aren't told apart.", "search": "The learned potential PET-MAD began 18 scans and 40 guesses with the bonds half made, and refined the lowest, which it also tried at 24 other places. Another learned potential climbed from 32 copies of the lowest tops. DFT tried 4 of the lowest paths, and a lower one may exist. Moves between sites and conformers are taken to be faster than the step. One calculator jumped between all these structures, which is the likely cause of any warning on its trajectory's energy.", "known_errors": ["Against 15 barriers of small molecules on Ru, Rh, Ir and NiAl, derived from measurements (three are those of functionals that match molecular beams, one of them RPBE), the mean absolute error was 0.41 eV (46% of the mean size) in rev-vdW-DF2, 0.50 (55%) in r²SCAN+rVV10, 0.35 (39%) in optB88-vdW and 0.16 (18%) in RPBE. On average rev-vdW-DF2 put the 7 from the gas 0.56 eV (77%) too low, the 5 splittings on the surface 0.29 eV (31%) too low and the 3 recombinations 0.28 eV (22%) too high. In rev-vdW-DF2, 29 differences between them of over 0.2 eV (0.87 on average) were 58% off, and 86% had the right sign. So rev-vdW-DF2 missed our pass mark (0.2 eV and 25%, with differences under 50% off and 85% right in sign). RPBE met it. Trends between faces are barely tested. No measured case had a halogen, a precursor or a large ligand, or was on Mo or a silicide.", "A random 162 steps were searched again on PET-MAD alone, about three times as hard and from another seed. In rev-vdW-DF2 its top was over 0.1 eV lower (about 14% of a typical barrier) in 24, and that much higher in 11. Only 10 of the lower ones were converged saddles that lead to the products, and those were at most 0.5 eV lower.", "As a test of the program alone, VASP made r²SCAN+rVV10 single points on the same structures for 1099 steps of smaller fragments without spin. Its barriers differed from our DFT code's by a mean 0.004 eV (0.6% of their mean size), and by at most 0.03."], "outcome": "The top is a saddle that was converged on DFT's forces, with a negative curvature along its mode. DFT relaxations from its two sides gave the structures before and after it. Those could stop at 0.05 eV/Å, so either may be a shelf and no true minimum.", "top_above_the_reactants_eV": {"rev-vdW-DF2": 1.39, "r²SCAN+rVV10": 1.38, "optB88-vdW": 1.31, "RPBE": 1.37, "range": "0.08 eV, 6% of their mean size (0.08 eV without RPBE)"}, "reaction_energy_eV": {"rev-vdW-DF2": -1.28, "r²SCAN+rVV10": -1.46, "optB88-vdW": -1.32, "RPBE": -1.17, "range": "0.29 eV, 22% of their mean size (0.18 eV without RPBE)", "signs": "agree"}, "rates": {"about": "By transition-state theory, at kT/h over the highest in free energy of the top and the two sides, with no tunnelling, diffusion or count of equivalent paths. Where two fragments meet, a constant is per site, and is to be multiplied by both coverages. The adsorbate's atoms vibrate harmonically on a rigid slab, with imaginary modes and those under 50 cm⁻¹ raised to that, which understates the entropy of what is loosely bound.", "°C": [200, 300, 400], "forward": {"rev-vdW-DF2_zero_point_change_to_the_top_eV": -0.16, "rev-vdW-DF2_prefactor_over_the_top_at_300_°C_per_s": "2.4e+13", "log10_rate_constant_per_s": {"rev-vdW-DF2": [0.1, 2.5, 4.2], "r²SCAN+rVV10": [0.2, 2.6, 4.3], "optB88-vdW": [1.0, 3.2, 4.9], "RPBE": [0.4, 2.8, 4.4], "range": [0.9, 0.7, 0.7], "range_without_RPBE": [0.9, 0.7, 0.7]}}, "backward": {"rev-vdW-DF2_zero_point_change_to_the_top_eV": -0.09, "rev-vdW-DF2_prefactor_over_the_top_at_300_°C_per_s": "2.4e+14", "log10_rate_constant_per_s": {"rev-vdW-DF2": [-13.3, -8.3, -4.9], "r²SCAN+rVV10": [-15.0, -9.7, -6.1], "optB88-vdW": [-12.8, -7.9, -4.5], "RPBE": [-11.7, -7.1, -3.8], "range": [3.3, 2.6, 2.3], "range_without_RPBE": [2.2, 1.8, 1.6]}}}, "in_rev-vdW-DF2": {"apart": {"CH3O*": "O to 1 Si", "CH3*": "C to 1 Si", "O*": "O to 2 Si"}, "along_the_path": {"before": {"eV_against_the_top_on_the_structures_mesh": -1.24, "parting_C1–O5_Å": 1.46, "bonded": "O to 2 Si"}, "top": {"eV_against_the_top_on_the_structures_mesh": 0.0, "parting_C1–O5_Å": 2.29, "bonded": "O to 2 Si"}, "after": {"eV_against_the_top_on_the_structures_mesh": -1.4, "parting_C1–O5_Å": 3.56, "bonded": "C to 1 Ni; O to 2 Si"}}, "at_the_top": {"bonds_to_the_slab_Å": {"O5–Si(s)": [1.75, 1.76]}, "own_bonds_Å": {"C1–H2": 1.09, "C1–H3": 1.09, "C1–H4": 1.09}, "bader_charge_e": -1.35, "bader_charges_e": {"C1": -0.02, "H2": 0.06, "H3": 0.06, "H4": 0.06, "O5": -1.5}, "work_function_eV": {"clean": 5.01, "with_it": 4.7}, "moment_of_the_cell_μB": 0.66, "largest_move_of_a_slab_atom_Å": 0.32, "wavenumbers_cm-1": "238i 22 56 70 198 395 428 446 517 770 1357 1359 3020 3195 3207", "structure_Å": "C1 0.00 0.00 3.06; H2 0.74 -0.69 2.65; H3 -0.94 -0.39 3.43; H4 0.30 1.02 3.30; O5 -0.94 0.59 1.05; Si(s) 0.06 1.60 0.02; Si(s) -1.84 -0.53 0.04"}}, "run_times": ["a search for a fragment's poses with the learned potential PET-MAD (85 atoms): 199 s on 16 vCPUs (AMD EPYC).", "a search for a step's saddles with the learned potential PET-MAD (85 atoms): 1,844 s on 16 vCPUs (AMD EPYC).", "rev-vdW-DF2 search for a saddle and its ends in our DFT code, with the learned potential PET-MAD choosing the steps, 3 runs (85 atoms): 757 to 973 s each on 16 vCPUs (AMD EPYC, Intel Xeon).", "rev-vdW-DF2 relaxation of a slab in our DFT code (80 atoms): 40 s on 16 vCPUs (Intel Xeon).", "rev-vdW-DF2 single point on a slab in our DFT code, with a search for lower electronic states, 4 runs (80 to 85 atoms): 25 to 457 s each on 16 vCPUs (AMD EPYC, Intel Xeon).", "r²SCAN+rVV10 single point on a slab in our DFT code, with a search for lower electronic states, 3 runs (80 to 85 atoms): 243 to 1,123 s each on 16 vCPUs (AMD EPYC, Intel Xeon).", "optB88-vdW single point on a slab in our DFT code, with a search for lower electronic states, 3 runs (80 to 85 atoms): 48 to 230 s each on 16 vCPUs (AMD EPYC, Intel Xeon).", "RPBE single point on a slab in our DFT code, with a search for lower electronic states, 3 runs (80 to 85 atoms): 28 to 280 s each on 16 vCPUs (AMD EPYC).", "searches for saddles and their ends with a learned potential, and not DFT (85 atoms): 31 s on one shared H100.", "rev-vdW-DF2 force constants of an adsorbate by finite differences in our DFT code, 2 runs (85 atoms): 607 to 1,996 s each on 16 vCPUs (Intel Xeon)."]}